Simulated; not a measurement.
{"defect": "a dangling bond on Ga, backed by three N", "passivant": "H", "place": "0.6 Å into the GaN from interface 1, the Ga face, (0001), of GaN under Si₃N₄", "stack": "Si₃N₄ on the polar faces of GaN", "series": ["one dangling bond's passivants (at H159, a dangling bond on Ga, backed by three N) in a stack of Si₃N₄ on the polar faces of GaN, by the passivant", "H on the dangling bonds in a stack of Si₃N₄ on the polar faces of GaN", "H, at the dangling bond that H159 leaves in a stack of Si₃N₄ on the polar faces of Al₀.₂₅Ga₀.₇₅N, and in stacks of the same bonding, by the channel's share of Al"], "model": "The clean cell has 292 atoms and is 11.5 × 11.5 Å in the plane. It repeats 12 Å of GaN and 11 Å of amorphous Si₃N₄, with no vacuum. In the plane the GaN has r²SCAN's lattice constant (a = 3.184 Å). The film is one small network of about 3.0 g/cm³, which stands in for the glass. 10% of its atoms are H, which its band edges and permittivity leave out. Interface 1 has 13 Ga–N bonds to the film. Interface 2 has seven N–Si bonds to the film, with three threefold N atoms left unbonded to it. Both faces' bonding was chosen by counting electrons, to fill every bond and to offset the crystal's polarisation. In r²SCAN the highest filled level, which lies mostly on N in the film, is 0.4 eV over the channel's valence edge. The cell has one twofold N atom, five fourfold N atoms and one fivefold Si atom. The cell is one of 48 networks that were annealed by switching bonds under a model of springs, with 21 H atoms on chosen sorts of site. The learned potential PET-MAD relaxed the lowest, and r²SCAN chose among eight for a low energy, a clean gap, a small field in the channel and a usual density. The cell was aged until 47 anneals and pushes with PET-MAD proposed nothing that r²SCAN put 0.01 eV lower. r²SCAN then relaxed its atoms and its period. A real interface has many local structures, and this is only one.", "method": "Plane-wave PAW DFT in our DFT code, with waves that fade out about a cutoff of 510 eV and end at 561, the one k-point (¼, ¼, ¼) and 0.01 eV of Gaussian smearing. The meta-GGA r²SCAN and the screened hybrid HSE06 each relaxed all the atoms, at a fixed lattice. The learned potential PET-MAD, which knows no charge, relaxed 12 starts of the bare defect and 13 with the passivant, and proposed their forms. Rough neutral single points, and then the relaxed states' orbitals, suggested which charges could be stable with the Fermi level between about 0.0 and 4.8 eV on HSE06's scale below. No charge past ±4 was tried, nor past ±2 in a cell that differs from the clean one only by an O atom or an added H. r²SCAN relaxed the likeliest forms, and any that were built by rule, with the charge +1, 0 or −1 when bare and 0, −1, −2, −3 or −4 with the passivant. In each charge that the passivated one held, it also relaxed any new form among the lowest two that another learned potential found from those forms and 32 or more distortions. HSE06 relaxed the lowest of them, and further starts. Each charge's lowest state was then solved again with a free spin and a search for lower electronic states. A charge counts only if it stays at the defect, and its periodic images are removed by this study's own solution of Komsa and Pasquarello's model for layered dielectrics. The single points are only of the charges that HSE06 holds. So small a cell can't show a shallow level. A layer's band edges are calculated apart, in the same functional on a k-mesh, and lined up by the potential at its inner atoms. They are the bulk material's, and lack a thin layer's confinement, though a monolayer's are those of the lone sheet. A crystal's have r²SCAN's shift from spin–orbit coupling, which nothing else has, and a glass's lie in the tails of its bands. No energy has vibrations or temperature.", "known_errors": "Against 10 measured activation energies of H₂'s reaction with dangling bonds and of the H's loss, with zero-point terms, HSE06 was 0.35 eV off on average (16% of their size). That missed our marks, but beat predicting no change between like cases. The others' mean misses were: HISS 0.36 eV (17%), r²SCAN 0.39 eV (18%). At the Si and Ge of a channel, its barriers counted from H₂ in the gas were on average 0.33 eV too low (21%), and its energies to free an H atom 0.48 eV too high (18%). Some of the measured barriers count from H₂ dissolved in the oxide, which could move that first error by 0.1 eV (6%) either way. Those are all in Si, SiGe, SiC or SiO₂, and no other material's, passivant's or step's energy was checked. r²SCAN's anharmonic X–H stretches were on average 2.6% from 12 measured ones, some of them on free surfaces. That failed our check, as it did no better between like cases than predicting no change. Against 10 measured levels of dangling bonds at Si and SiC under SiO₂, HSE06 was 0.58 eV off on average (28% of the gap). That failed our check, as it did no better between like cases than predicting no change. On Si its +1/0 levels were on average 0.31 eV too low (28%), and its 0/−1 levels 0.13 eV too high (12%). On SiC those of a C adatom over a second-layer C, which may not be the measured centre, were 2.01 eV too high (62%). On the hollow site, which was tried afterwards, its +1/0 level was 0.43 eV too low (13%), and its 0/−1 level 0.92 eV too high (28%). Against 46 measured levels of main-group defects in bulk crystals, placed in the middle of such stacks' channels, HSE06 gave a value for 43, and was 0.13 eV off on average (7% of the gap). That missed our marks, but beat predicting no change between like cases. Against 24 measured levels of transition metals placed likewise, HSE06 was 0.18 eV off on average (13% of the gap). That passed our check. Against 9 measured levels in insulators, which are less surely assigned, HSE06 gave a value for 7, and was 0.54 eV off on average (8% of the insulator's calculated gap), mostly too low. That missed our marks, but beat predicting no change between like cases. Against 36 measured valence offsets at insulators, HSE06 was 0.73 eV off on average (36% of their size), mostly too low. That missed our marks, but beat predicting no change between like cases. HSE06's isotropic hyperfine couplings were a median of 22% from 9 measured ones. That missed our marks, but beat predicting no change between like cases. This stack's HSE06 barrier for holes from amorphous Si₃N₄ into GaN, at its (0001) face, is 0.10 eV (23%) over the median of 4 laboratories' measurements, which span 1.6 eV. This stack's HSE06 barrier for holes from GaN into amorphous Si₃N₄, at its (000-1) face, is 0.51 eV (11% of the latter layer's calculated gap) under the median of 2 laboratories' measurements. At the nitride's K centre (a dangling bond on Si with three N behind it), HSE06 had the neutral's spin on that Si, as measured, at 6 of 6 sites, and the measured negative U at 2 of 6 sites (with no value at 1). The mean of its two levels was 1.22 eV too low (27% of the gap). This is no independent check. A 4×4 k-mesh moved r²SCAN's formation energies of seven defects by up to 0.03 eV (about 1%) in a stack on Si that is 12 Å wide, and a Si vacancy's by 0.18 eV (about 5%) in one of 11 Å. The search for forms had one round unless the method says two, and it can miss a lower one, above all in a glass. After one round, a harder search put some charge over 0.1 eV lower in r²SCAN in 18 of 70 random defects, by 0.55 eV on average (19% of those formation energies) and up to 1.3. After two, a third round did so in 8 of 50 others, by 0.47 eV on average (23% of those formation energies) and up to 1.0. A state with fewer than two unpaired electrons had our DFT code's light search for lower electronic states, and its standard one lowered none of 180 such states. In 139 defects, VASP's r²SCAN levels on the same structures differed by 0.02 eV on average (0.8% of the first layer's HSE06 gap). In 73 cases drawn at random, a wider search from another seed found a passivated form over 0.1 eV lower in r²SCAN for 21, by up to 3.44 eV (74% of its binding energy). In 69 cases, VASP's r²SCAN binding energy on the same structures differed by 0.03 eV on average (0.5%).", "notes": ["The passivated site is the clean stack's own, which was built round this H.", "In each charge the search preferred forms in which the passivant stays as a cap on that atom. One with other bonds can be lower.", "In HSE06's charge −1 the passivant has left the defect's own atoms, and bonds to Si194.", "In HSE06's charge −2 the passivant has left the defect's own atoms, and bonds to Si194.", "At the valence edge the capped site is only metastable, as HSE06 puts it 2.95 eV over the bare defect and a separate proton. The energies given are the capped site's, and no form with the H as a proton beside the bare defect is counted.", "The lone interstitial: In HSE06's charge +1 it brings the new bonds N5–Ga50 and N65–H293.", "Where a charge has rebonded, that goes into its binding and reaction energies too.", "In HSE06 the valence band of amorphous Si₃N₄ reaches into the gap of GaN, to 0.53 eV, so a level or a Fermi level under that lies in that band.", "With the passivant: In HSE06's charge −1 and −2 every held start rebonded, so that the defect left the site at which it was made, or spread into the glass. A level to a charge that stayed includes that rearrangement, which needn't be undone when the carrier returns.", "With the passivant: In HSE06's charge −1 and −2 one of the stack's own H atoms has left its bond (N185–H186), which makes another defect. Its energy and levels include that reaction.", "With the passivant: The defect may have further levels in its own layer's wider gap, since a charge whose orbital lies in the bands of GaN can't be kept on it here.", "With the passivant: At a level outside the gap of GaN, one of the two charges would in time give its carrier to those bands. It stays at the defect here, since this thin cell's gap is wider or its own atoms hold it."], "conventions": "Edges, levels and orbitals count from each functional's own valence edge of GaN, where that layer comes nearest to the bare defect, though a lone interstitial inside that layer counts from the edge at its own place. A built-in field makes that edge vary with depth, which moves any energy that changes the charge. A binding energy is what it takes to remove the passivant, and a reaction energy is negative where passivation gives energy off. An energy at an edge or at mid-gap has the Fermi level there in GaN, and each defect in its lowest held charge. Atoms keep their numbers in the clean stack, added ones follow those, and z runs across the layers. Each near atom is at its periodic image nearest the defect, so a bond may cross the cell's edge. An IAO charge is an atom's charge in our DFT code's intrinsic atomic orbitals.", "band_edges_eV": {"HSE06": {"GaN": {"valence": 0.0, "conduction": 3.21}, "amorphous Si₃N₄": {"valence": 0.53, "conduction": 4.98}}, "HISS": {"GaN": {"valence": 0.0, "conduction": 4.06}, "amorphous Si₃N₄": {"valence": 0.43, "conduction": 5.71}}, "TASK": {"GaN": {"valence": 0.0, "conduction": 3.11}, "amorphous Si₃N₄": {"valence": 0.61, "conduction": 5.12}}, "r²SCAN": {"GaN": {"valence": 0.0, "conduction": 2.36}, "amorphous Si₃N₄": {"valence": 0.59, "conduction": 4.15}}, "G₀W₀ from HSE06, in the bulk crystal, on HSE06's scale, with no like correction to the defect's levels": {"known_error": "G₀W₀'s edges aren't shown to be better than the hybrids'. It has no vertex terms or vibrations, its gap of Si is 1.41 eV, or 26% over the 1.12 measured at room temperature, and a start from r²SCAN made seven crystals' gaps 6 to 15% narrower.", "GaN": {"valence": -0.8, "conduction": 3.11}}}, "binding_energy_eV": {"against a free H atom": {"with both in charge 0": {"HSE06": 3.32, "HISS": 3.47, "r²SCAN": 3.36}, "with both in charge −1": {"HSE06": 1.3, "HISS": 1.19}, "at the valence edge": {"HSE06": 0.77, "HISS": 0.46, "r²SCAN": 1.49}, "at mid-gap": {"HSE06": 2.37, "HISS": 2.49, "r²SCAN": 2.67}, "at the conduction edge": {"HSE06": 3.32, "HISS": 3.72, "r²SCAN": 3.36}}, "against interstitial H, as found at one place 4.9 Å into the GaN": {"at the valence edge, where HSE06 gives that the charge +1": {"HSE06": -2.95, "r²SCAN": -1.65}, "at mid-gap, where HSE06 gives that the charge +1": {"HSE06": 0.26, "r²SCAN": 0.71}, "at the conduction edge, where HSE06 gives that the charge +1": {"HSE06": 2.81, "r²SCAN": 2.59}}}, "reaction_energy_at_mid-gap_eV": {"exchanging atoms with H₂ molecules": {"HSE06": -0.11, "HISS": -0.23, "r²SCAN": -0.33}}, "effect on the gap of GaN": {"bare, it has a deep level in the gap; with the passivant, it has a deep level in the gap, with a charge that has rebonded": ["HSE06", "HISS", "TASK"], "bare, it has a deep level in the gap; with the passivant, it is neutral across the gap": ["r²SCAN"]}, "lowest_held_charges_as_the_Fermi_level_rises_through_that_gap": {"bare": {"HSE06": ["+1", "0", "−1"], "HISS": ["+1", "0", "−1"], "TASK": ["+1", "0", "−1"], "r²SCAN": ["+1", "0"]}, "passivated": {"HSE06": ["0", "−2"], "HISS": ["0", "−2"], "TASK": ["0", "−2"], "r²SCAN": ["0"]}}, "charge_transition_levels_eV": {"bare": {"+1/0": {"HSE06": 2.56, "HISS": 3.01, "TASK": 2.06, "r²SCAN": 1.88}, "0/−1": {"HSE06": 3.11, "HISS": 3.66, "TASK": 2.82, "r²SCAN": 2.49}}, "passivated": {"0/−1, which are never the lowest together in HSE06": {"HSE06": 5.13, "HISS": 5.94, "TASK": 4.67}, "0/−2": {"HSE06": 3.16, "HISS": 3.73, "TASK": 2.71, "r²SCAN": 2.53}, "−1/−2, which are never the lowest together in HSE06": {"HSE06": 1.2, "HISS": 1.52, "TASK": 0.75}}}, "agreement_of_the_functionals": {"spread_of_the_binding_energy_at_mid-gap": "0.30 eV, or 13% of HSE06's binding energy", "all_give_the_reaction_with_the_elements_one_sign": true}, "bare_at_mid-gap_in_HSE06": [{"charge": "+1", "net_spin_moment_mu_B": 0, "atoms": [{"atom": "Ga136", "bonds_angstrom": {"N121": 1.879, "N129": 1.882, "N122": 1.885}, "bond_angles_degrees": [118.2, 118.5, 119.7], "iao_charge": 0.92, "iao_charge_in_the_clean_stack": 0.68}], "largest_move_of_a_host_atom_angstrom": {"within 5 Å": 0.4, "beyond": 0.06}, "localised_orbitals": [{"eV": 3.47, "spin": "both", "filling": 0.0, "share_on_the_near_atoms": 0.51, "largest_shares": {"Ga136": 0.16, "N121": 0.06, "H186": 0.06, "N129": 0.05}}], "included_correction_for_periodic_images_eV": 0.11}], "passivated_in_HSE06": [{"charge": "0", "net_spin_moment_mu_B": 0, "atoms": [{"atom": "Ga136", "bonds_angstrom": {"H159": 1.562, "N129": 1.963, "N121": 1.963, "N122": 1.974}, "bond_angles_degrees": [104.3, 106.0, 109.0, 110.1, 111.2, 116.0], "iao_charge": 0.68, "iao_charge_in_the_clean_stack": 0.68}, {"atom": "H159", "bonds_angstrom": {"Ga136": 1.562}, "iao_charge": -0.18, "iao_charge_in_the_clean_stack": -0.18}], "distances_across_the_defect_angstrom": {"Ga136–H159": 1.56}, "largest_move_of_a_host_atom_angstrom": {"within 5 Å": 0.0, "beyond": 0.01}, "included_correction_for_periodic_images_eV": 0.0, "near_atoms_angstrom": {"Ga136": [0.07, 0.09, -0.77], "H159": [-0.07, -0.1, 0.77], "H186": [0.17, 1.04, 1.85], "N129": [-1.7, -0.37, -1.48], "N121": [1.43, -1.19, -1.36], "N122": [0.55, 1.91, -1.38], "N185": [0.27, 1.78, 2.54], "Ga150": [-2.19, -2.09, -0.75], "H152": [-0.3, 2.91, 1.39], "N266": [-2.82, 1.33, 0.93], "N291": [1.24, -0.82, 2.89], "Ga145": [-2.99, 0.95, -0.92], "N155": [-2.74, -1.62, 1.32], "H156": [-2.0, -2.11, 1.87], "Si231": [-2.92, 0.1, 2.1], "N280": [-1.66, 0.22, 3.29], "Si194": [-0.38, -0.82, 3.67], "Ga106": [1.42, -1.18, -3.34], "Ga107": [0.55, 1.9, -3.38]}}, {"charge": "−1", "net_spin_moment_mu_B": 1, "atoms": [{"atom": "Ga136", "bonds_angstrom": {"H186": 1.589, "N121": 1.974, "N122": 1.979, "N129": 2.01}, "bond_angles_degrees": [91.4, 93.9, 105.4, 106.7, 116.5, 143.2], "iao_charge": 0.68, "iao_charge_in_the_clean_stack": 0.68}, {"atom": "H159", "bonds_angstrom": {"Si194": 1.486}, "iao_charge": -0.21, "iao_charge_in_the_clean_stack": -0.18}, {"atom": "N291", "bonds_angstrom": {"Si229": 1.708, "Si203": 1.755, "Si194": 1.837}, "bond_angles_degrees": [96.0, 109.6, 130.0], "iao_charge": -0.89, "iao_charge_in_the_clean_stack": -1.12}, {"atom": "N242", "bonds_angstrom": {"Si229": 1.733, "Si197": 1.761, "Si194": 1.867}, "bond_angles_degrees": [90.5, 94.1, 118.2], "iao_charge": -1.02, "iao_charge_in_the_clean_stack": -1.16}, {"atom": "N185", "bonds_angstrom": {"Si193": 1.724, "Si199": 1.76, "Si194": 1.805}, "bond_angles_degrees": [90.7, 128.7, 133.4], "iao_charge": -1.1, "iao_charge_in_the_clean_stack": -1.0}, {"atom": "H186", "bonds_angstrom": {"Ga136": 1.589}, "iao_charge": -0.17, "iao_charge_in_the_clean_stack": 0.3}, {"atom": "Si194", "bonds_angstrom": {"H159": 1.486, "N280": 1.795, "N185": 1.805, "N291": 1.837, "N242": 1.867}, "iao_charge": 1.29, "iao_charge_in_the_clean_stack": 1.47}, {"atom": "N277", "bonds_angstrom": {"Si197": 1.64, "Si226": 1.655}, "bond_angles_degrees": [131.9], "iao_charge": -1.18, "iao_charge_in_the_clean_stack": -1.11}], "distances_across_the_defect_angstrom": {"Ga136–H159": 2.18}, "new_bonds_angstrom": {"Ga136–H186": 1.59, "H159–Si194": 1.49, "N185–Si194": 1.8}, "broken_bonds_angstrom": {"Ga136–H159": 2.18, "N185–H186": 2.52, "Si194–N277": 3.53}, "largest_move_of_a_host_atom_angstrom": {"within 5 Å": 1.71, "beyond": 0.39}, "hirshfeld_spins": {"N291": 0.45, "N242": 0.26}, "hyperfine_couplings_MHz": [{"atom": "N291", "isotope": "N-14", "isotropic": 17.6, "principal_values": [-9.5, -9.4, 71.8]}, {"atom": "N242", "isotope": "N-14", "isotropic": 7.0, "principal_values": [-9.1, -8.8, 38.9]}, {"atom": "Ga136", "isotope": "Ga-69", "isotropic": 28.6, "principal_values": [23.7, 23.9, 38.1]}, {"atom": "Si229", "isotope": "Si-29", "isotropic": 30.7, "principal_values": [27.6, 32.1, 32.5]}], "localised_orbitals": [{"eV": 1.77, "spin": "down", "filling": 0.0, "share_on_the_near_atoms": 0.78, "largest_shares": {"N291": 0.42, "N242": 0.24}}], "included_correction_for_periodic_images_eV": 0.04}, {"charge": "−2", "net_spin_moment_mu_B": 0, "atoms": [{"atom": "Ga136", "bonds_angstrom": {"H186": 1.573, "N121": 1.984, "N122": 1.999, "N129": 2.021}, "bond_angles_degrees": [89.0, 95.4, 104.5, 105.7, 115.7, 146.3], "iao_charge": 0.67, "iao_charge_in_the_clean_stack": 0.68}, {"atom": "H159", "bonds_angstrom": {"Si194": 1.507}, "iao_charge": -0.22, "iao_charge_in_the_clean_stack": -0.18}, {"atom": "N185", "bonds_angstrom": {"Si193": 1.715, "Si199": 1.746, "Si194": 1.844}, "bond_angles_degrees": [91.2, 127.1, 133.5], "iao_charge": -1.1, "iao_charge_in_the_clean_stack": -1.0}, {"atom": "H186", "bonds_angstrom": {"Ga136": 1.573}, "iao_charge": -0.16, "iao_charge_in_the_clean_stack": 0.3}, {"atom": "Si194", "bonds_angstrom": {"H159": 1.507, "N291": 1.787, "N280": 1.822, "N185": 1.844, "N242": 1.89}, "iao_charge": 1.29, "iao_charge_in_the_clean_stack": 1.47}, {"atom": "N277", "bonds_angstrom": {"Si226": 1.647, "Si197": 1.654}, "bond_angles_degrees": [132.7], "iao_charge": -1.2, "iao_charge_in_the_clean_stack": -1.11}], "distances_across_the_defect_angstrom": {"Ga136–H159": 2.14}, "new_bonds_angstrom": {"Ga136–H186": 1.57, "H159–Si194": 1.51, "N185–Si194": 1.84}, "broken_bonds_angstrom": {"Ga136–H159": 2.14, "N185–H186": 2.5, "Si194–N277": 3.46}, "largest_move_of_a_host_atom_angstrom": {"within 5 Å": 1.71, "beyond": 0.22}, "included_correction_for_periodic_images_eV": 0.27}], "hydrogen's_vibrations_in_r²SCAN": {"charge": "0", "stretches_with_only_that_bond's_atoms_moving_per_cm": [{"bond": "Ga136–H159", "length_angstrom": 1.556, "with_H": {"harmonic": 1987, "anharmonic_fundamental": 1940}, "with_D": {"harmonic": 1415, "anharmonic_fundamental": 1392}}], "harmonic_modes_of_its_H_with_all_other_atoms_held_per_cm": [637, 700, 1982], "their_zero_point_energy_eV": {"H": 0.206, "D": 0.146}}, "higher_forms_with_the_passivant": {"charge −2": {"r²SCAN": [{"eV_higher": 1.48, "net_spin_moment_mu_B": 0, "new_bonds_angstrom": {"Ga142–H159": 1.95, "H159–Si194": 1.74}, "broken_bonds_angstrom": {"Ga136–H159": 2.35, "Si194–N277": 3.77}}]}}, "charges_tried_and_not_held_with_the_passivant": {"r²SCAN": {"−1": "a hole lay in the stack's own filled states, wholly or in part", "−3": "an electron lay in the stack's own empty states, wholly or in part", "−4": "an electron lay in the stack's own empty states, wholly or in part"}}, "run_times": ["r²SCAN relaxation in our DFT code, 32 runs (291 to 293 atoms): 60 to 903 s each on 16 vCPUs (AMD EPYC, Intel Xeon).", "search of the defect's forms with the learned potential PET-MAD, 4 runs (291 to 293 atoms): 193 to 725 s each on 16 vCPUs (AMD EPYC, Intel Xeon).", "r²SCAN single point with a search for lower states in our DFT code, 9 runs (291 to 293 atoms): 119 to 408 s each on 16 vCPUs (AMD EPYC, Intel Xeon).", "r²SCAN rough single points on the proposed forms in our DFT code, 10 runs (291 to 293 atoms): 67 to 339 s each on 16 vCPUs (AMD EPYC, AMD EPYC 9755, AMD EPYC 9R45, Intel Xeon).", "HSE06 relaxation in our DFT code (292 atoms): 520 s on 16 vCPUs (AMD EPYC).", "HSE06 single point with a search for lower states in our DFT code (292 atoms): 599 s on 32 vCPUs (AMD EPYC).", "HSE06 relaxation in our DFT code, 6 runs (291 to 292 atoms): 16 to 48 s each on one H200.", "HSE06 single point with a search for lower states in our DFT code, 5 runs (291 to 292 atoms): 39 to 56 s each on one H200.", "HISS single point with a search for lower states in our DFT code, 5 runs (291 to 292 atoms): 54 to 72 s each on one H200.", "HISS single point with a search for lower states in our DFT code (292 atoms): 620 s on 32 vCPUs (AMD EPYC).", "TASK single point with a search for lower states in our DFT code, 7 runs (291 to 292 atoms): 135 to 245 s each on 16 vCPUs (AMD EPYC).", "relaxations with a learned potential, and not DFT, 8 runs (292 to 293 atoms): 7 to 16 s each on one shared H100.", "HSE06 single point with a search for lower states in our DFT code, 4 runs (292 to 293 atoms): 39 to 43 s each on one H100.", "HISS single point with a search for lower states in our DFT code (292 atoms): 58 s on one H100.", "r²SCAN displacements of hydrogen in our DFT code (292 atoms): 328 s on 16 vCPUs (AMD EPYC).", "r²SCAN relaxation in our DFT code, 9 runs (293 atoms): 12 to 22 s each on one H100.", "HSE06 relaxation in our DFT code, 3 runs (293 atoms): 17 to 26 s each on one H100."]}